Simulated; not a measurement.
{"formula": "Pt2Cu5Au2", "space_group": "C2/m", "property": "relaxed structure and formation energy", "method": {"name": "r²SCAN", "program": "dft", "known_error": "On alloys and other crystals with few anions or none in our tests, it missed measured formation enthalpies by 0.05 eV per atom and volumes by 1.5% on average. Its competing phases and elements may have used any of our builds. Put on one zero, their energies agreed within 0.13 meV per atom in nine of ten, but about one magnetic run in fifty ended in another state."}, "notes": ["A learned potential took the relaxation's first steps, and DFT finished it. No distortion of lower symmetry was looked for, except any that an order of spins or orbitals brings, so the crystal may be unstable against one.", "The values with spin–orbit coupling rest on a further run, with no atom moved. All the others leave it out.", "The hull is built from a list of measured and predicted phases of these elements, in the same method. Most of those were relaxed by a learned potential and then loosely by DFT, which in a few left the potential's cell as it was.", "In our tests the cohesive energies of 22 transition metals missed by 0.4 eV per atom on average, and a compound carries its elements' errors in proportion.", "The states at the Fermi level are averaged over about 0.1 eV.", "A label such as Cu1 counts that element's sites, in the structure's order.", "The formation energy is relative to fcc Pt, fcc Cu and fcc Au.", "Our list of phases has no other structure of this formula, so none was compared."], "values": {"formation_energy_eV_per_atom": -0.052, "energy_above_hull_meV_per_atom": 81, "cohesive_energy_eV_per_atom": 4.24, "band_gap_eV": 0.0, "states_at_fermi_level_per_eV_per_atom": 0.37, "unenhanced_sommerfeld_coefficient_mJ_per_K2_per_mol_of_atoms": 0.88, "density_g_per_cm3": 14.5, "volume_Å3_per_atom": 14.02, "magnetic_order": "none", "formation_energy_with_spin_orbit_eV_per_atom": -0.049, "band_gap_with_spin_orbit_eV": 0.0, "states_at_fermi_level_with_spin_orbit_per_eV_per_atom": 0.39, "dimensions_of_bonding": 3, "is_polar": false, "nearest_neighbours_Å": {"Cu–Cu": 2.56, "Cu–Au": 2.58, "Pt–Cu": 2.59}, "neighbours": {"Pt": "8 Cu (2 at 2.59, 5 at 2.61 and 1 at 2.66 Å), 2 Pt at 2.75 Å and 2 Au at 2.85 Å [anticuboctahedron]", "Cu1": "6 Cu (4 at 2.60 and 2 at 2.75 Å), 2 Pt at 2.66 Å and 4 Au at 2.77 Å [cuboctahedron]", "Cu2": "5 Cu (1 at 2.56, 2 at 2.63 and 2 at 2.75 Å), 3 Pt at 2.61 Å and 3 Au (1 at 2.69 and 2 at 2.73 Å)", "Cu3": "6 Cu at 2.56 to 2.75 Å, 1 Au at 2.58 Å and 4 Pt (2 at 2.59 and 2 at 2.61 Å)", "Au": "6 Cu at 2.58 to 2.77 Å, 4 Au (2 at 2.75 and 2 at 2.93 Å) and 2 Pt at 2.85 Å"}, "lowest_mixture_of_other_formulas": [{"formula": "PtCu2Au", "space_group": "Cmmm", "share_of_atoms": 0.444, "formation_energy_eV_per_atom": -0.135, "structure_is_from": "Alexandria"}, {"formula": "PtCu3Au2", "space_group": "Cmmm", "share_of_atoms": 0.333, "formation_energy_eV_per_atom": -0.112, "structure_is_from": "Alexandria"}, {"formula": "PtCu3", "space_group": "Pm-3m", "share_of_atoms": 0.222, "formation_energy_eV_per_atom": -0.158, "structure_is_from": "the Materials Project"}], "energy_above_that_mixture_meV_per_atom": 81}, "structure": {"cell": {"a": 14.646, "b": 2.755, "c": 6.332, "beta": 98.9}, "sites": [["Pt", "4i", 0.104, 0, 0.3841], ["Cu", "2a", 0, 0, 0], ["Cu", "4i", 0.2792, 0, 0.3466], ["Cu", "4i", 0.4508, 0, 0.3116], ["Au", "4i", 0.3341, 0, 0.961]], "relaxed_in": "r²SCAN", "before_relaxation": {"source": "a calculated one from the Alexandria database", "space_group": "P-1", "cell": {"a": 2.779, "b": 6.418, "c": 7.532, "alpha": 81.19, "beta": 79.79, "gamma": 89.16}, "sites": [["Pt", "2i", 0.1065, 0.3825, 0.7922], ["Cu", "1a", 0, 0, 0], ["Cu", "2i", 0.2852, 0.3469, 0.4411], ["Cu", "2i", 0.4568, 0.3122, 0.0991], ["Au", "2i", 0.3227, 0.961, 0.3318]]}}, "notes_on_the_results": {"notes": ["The crystal's relaxation began in space group P-1 with 9 atoms in the primitive cell, and ended within 0.03 Å of the higher symmetry of space group C2/m.", "No lower state came from starting with parallel or opposed spins."]}, "run_times": {"relaxation_and_ground_state": ["The learned potential PET-MAD, first guess at the structure, which DFT may not use (9 atoms): 14 s on 4 vCPUs (AMD EPYC).", "r²SCAN single point, 2 runs (9 atoms): 33 s (84 k-points, spin-polarised) and 35 s (264 k-points, light settings) on 4 vCPUs (Intel Xeon).", "r²SCAN single point, 11 runs (light settings): from 7 s (9 atoms, 288 k-points) to 73 s (18 atoms, 144 k-points, spin-polarised) on 16 vCPUs (Intel Xeon), summing to 5.0 min.", "r²SCAN relaxation, 2 runs (9 atoms): 44 s (320 k-points, 7 steps) and 47 s (720 k-points, 4 steps) on 16 vCPUs (Intel Xeon).", "r²SCAN single point with band energies (9 atoms, 392 k-points, bands at 898 k-points): 35 s on 16 vCPUs (Intel Xeon).", "r²SCAN single point with density of states (9 atoms, 176 k-points, 1,408-point k-mesh for the density of states): 28 s on 16 vCPUs (Intel Xeon).", "r²SCAN+SOC single point with density of states (9 atoms, 176 k-points, 1,408-point k-mesh for the density of states): 2.8 min on 16 vCPUs (Intel Xeon).", "Together these used 2.9 vCPU-hours."]}}